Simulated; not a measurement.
{"material": "amorphous Ge₇Se₆₂Te₃₁", "nominal_atomic_percent": {"Ge": 7.0, "Se": 62.0, "Te": 31.0}, "how_its_cells_were_made": "A learned potential (a NEP) cooled 6 melts of about 100 atoms (starting temperature 1200 K) at 0.7 K/ps, under 0.3 GPa, and another, PET-MAD, annealed them. VASP, in r²SCAN+rVV10 without spin, then relaxed each glass's atoms and volume at 0 K. The melts were cooled under a load, which was chosen to bring six trial glasses near their measured densities. So fast a quench leaves more disorder than a real glass has, and the composition may really crystallise or unmix.", "cell": "Number 1 of 6. One cell's values scatter about the glass's.", "atoms_in_the_cell": {"Ge": 7, "Se": 62, "Te": 31}, "structure": {"method": "A learned potential's quench, last relaxed in r²SCAN+rVV10 by our DFT code.", "cubic_cell_side_angstrom": 14.821, "positions_angstrom": {"Ge": [[9.85, 9.66, 12.41], [1.72, 11.4, 12.19], [5.38, 13.26, 2.05], [9.47, 0.37, 6.47], [3.82, 12.26, 14.33], [8.51, 14.01, 3.26], [1.97, 10.38, 8.53]], "Se": [[9.46, 4.87, 5.32], [5.87, 13.45, 14.5], [7.11, 5.76, 7.75], [10.37, 8.82, 14.6], [11.33, 1.89, 6.31], [8.57, 14.79, 0.97], [7.01, 12.17, 3.36], [5.63, 7.94, 2.41], [5.23, 8.39, 6.66], [8.74, 13.09, 9.23], [3.82, 4.11, 12.53], [1.54, 0.71, 9.32], [7.42, 5.16, 11.49], [6.62, 12.33, 8.54], [3.74, 10.35, 12.9], [13.39, 11.45, 3.29], [10.11, 7.86, 10.89], [10.55, 9.47, 5.1], [0.09, 9.55, 7.3], [5.16, 5.97, 1.17], [12.18, 1.61, 13.8], [11.09, 4.93, 8.87], [2.9, 8.55, 9.67], [9.98, 12.89, 6.16], [13.58, 13.1, 14.61], [14.8, 5.79, 7.56], [7.62, 10.55, 12.29], [8.61, 0.54, 8.67], [3.38, 1.49, 0.32], [1.42, 12.19, 9.96], [6.77, 3.71, 6.45], [1.96, 13.45, 13.41], [14.05, 0.68, 4.03], [12.78, 5.75, 3.4], [12.07, 5.55, 12.87], [8.88, 3.72, 14.29], [11.54, 10.79, 8.4], [13.02, 2.37, 1.08], [4.52, 0.71, 7.09], [11.69, 13.81, 0.87], [0.98, 8.15, 3.78], [10.66, 13.25, 3.9], [3.5, 11.8, 1.84], [4.9, 0.58, 2.96], [3.97, 6.11, 4.73], [6.58, 8.85, 10.98], [8.4, 3.13, 10.88], [8.48, 6.53, 3.97], [6.12, 4.12, 2.29], [1.27, 2.02, 1.24], [6.51, 9.12, 0.55], [1.31, 3.0, 8.84], [11.08, 2.52, 2.41], [9.58, 12.88, 0.08], [3.44, 11.73, 7.21], [1.92, 4.97, 11.41], [11.27, 11.54, 11.97], [3.16, 1.87, 12.83], [7.99, 1.02, 4.7], [14.73, 10.05, 12.88], [12.38, 14.55, 9.52], [7.2, 1.43, 11.99]], "Te": [[14.04, 10.77, 0.87], [0.22, 0.18, 6.38], [4.31, 3.21, 6.78], [5.21, 13.15, 10.51], [13.29, 8.28, 3.44], [1.78, 7.81, 1.4], [1.07, 14.35, 2.64], [1.03, 7.15, 12.43], [11.46, 8.39, 7.21], [2.0, 4.98, 1.37], [5.3, 1.0, 10.24], [2.74, 4.11, 3.92], [14.34, 0.3, 10.92], [4.02, 10.17, 5.29], [8.27, 7.4, 14.64], [13.56, 11.67, 6.93], [13.21, 3.34, 12.19], [11.93, 5.5, 5.8], [8.38, 8.66, 9.19], [13.09, 10.36, 10.68], [5.58, 5.5, 9.72], [9.94, 4.62, 1.54], [8.11, 8.72, 5.2], [3.13, 0.09, 4.83], [6.42, 2.89, 0.1], [12.1, 2.38, 8.71], [3.13, 7.07, 7.43], [13.98, 6.47, 14.37], [13.36, 5.8, 9.62], [0.15, 3.01, 6.53], [0.81, 11.98, 4.37]]}}, "density": {"method": "The volume that VASP's r²SCAN+rVV10 gave after the learned potential's quench.", "known_error": "It was about 4% under the measured density in 32 chalcogenide glasses and films.", "g_per_cm3": 4.77}, "thermal_conductivity": {"method": "Calculated by the harmonic theory of Allen and Feldman, in r²SCAN+rVV10 without spin, by our plane-wave PAW DFT code. That relaxed the cell's atoms again at its volume, to 0.003 eV/Å, and found its force constants by perturbation theory, at 300 eV and Γ. They were interpolated to 4×4×4 wavevectors. The long-ranged forces of the Born charges are left out in this cell, where the filled and empty levels at that k-point, which may be a defect's, lie within 0.5 eV, and the levels there are smeared by 0.05 eV. A mode's diffusivity sums its couplings to the others by the heat flux, and we gave that sum's delta function a Gaussian's standard deviation of 0.31 meV, which is four spacings of the lower half of the modes. The modes have Bose–Einstein statistics, and the structure is frozen at every temperature. Anharmonicity, the long free paths of sound waves, any electrons' heat and a film's interfaces are left out.", "known_error": "It usually reads low, and it failed its check on changes. For about 35 chalcogenide glasses and films at room temperature, it gave a median of about 0.75 of the measured value, and 0.6 to 1.15 for eight in ten. Most bulk selenides read about 0.7, as did Ge₂Sb₂Te₅, the best-measured film, while one laboratory's films and two Te-rich glasses mostly read high. It followed the changes among bulk Ge–Ga–Se glasses, but among like tellurides it did worse than assuming none. Other temperatures are unchecked, and many such glasses soften or crystallise below 600 K.", "at_300_k_w_per_m_k": 0.124, "along_x_y_and_z_at_300_k_w_per_m_k": [0.132, 0.104, 0.137], "by_temperature_w_per_m_k": {"100 K": 0.117, "150 K": 0.121, "200 K": 0.123, "250 K": 0.124, "300 K": 0.124, "400 K": 0.125, "500 K": 0.125, "600 K": 0.125}}, "run_times": ["r²SCAN+rVV10 relaxation, perturbation theory and Allen–Feldman sums in our DFT code (100 atoms): 2,734 s on 16 vCPUs (AMD EPYC)."]}